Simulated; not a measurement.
{"formula": "BiCu2O4", "space_group": "Fddd", "property": "magnetic ground state among collinear orders", "method": {"name": "r²SCAN+U (U = 3 eV on Cu)", "program": "dft", "known_error": "It can choose the wrong order, or give one to a crystal that really has none, and on three antiferromagnets of divalent Cu in our tests, r²SCAN with a U made the strongest coupling 1.3 to 1.9 times the measured one. Its competing phases and elements may have used one too. Put on one zero, their energies agreed within 0.13 meV per atom in nine of ten, but about one magnetic run in fifty ended in another state."}, "notes": ["The moments are spins alone, and a site's is that within a sphere whose radius is about 0.4 of its atom's shortest bond.", "The values with spin–orbit coupling rest on a further run, with no atom moved and the spins started along c. All the others leave it out."], "caution": "Some of these results are doubtful; see the notes after them.", "values": {"magnetic_order": "antiferromagnetic", "kind_of_order_is_decided_in_this_method": true, "net_moment_μB_per_formula_unit": 0.0, "site_moments_μB": {"Bi": [0.05, -0.05, 0.0], "Cu": [0.62, -0.62], "O": [0.11, -0.11]}, "with_spin_orbit": {"sizes_of_spin_moments_μB": {"Cu": 0.62}}, "without_it_on_the_same_k_points": {"sizes_of_spin_moments_μB": {"Cu": 0.62}}, "list_of_orders": [{"order": "the ground state's order (spins opposed in half of the Cu–Cu pairs at 2.83 Å, none at 3.23 Å and half at 3.59 Å)", "energy_meV_per_magnetic_atom": -8.7}, {"order": "spins opposed in half of the Cu–Cu pairs at 2.83 Å, half at 3.23 Å and none at 3.59 Å", "energy_meV_per_magnetic_atom": -0.9}, {"order": "parallel spins", "energy_meV_per_magnetic_atom": 0}, {"order": "spins opposed in half of the Cu–Cu pairs at 2.83 Å, all at 3.23 Å and half at 3.59 Å", "energy_meV_per_magnetic_atom": 3.8}, {"order": "spins opposed in all of the Cu–Cu pairs at 2.83 Å, half at 3.23 Å and half at 3.59 Å", "energy_meV_per_magnetic_atom": 18.2}]}, "structure": {"origin_choice": 2, "cell": {"a": 6.754, "b": 9.121, "c": 10.845}, "sites": [["Bi", "8a", 0.125, 0.125, 0.125], ["Cu", "16d", 0.5, 0.5, 0.5], ["O", "32h", 0.0342, 0.29, 0.9846]], "relaxed_in": "r²SCAN+U (U = 3 eV on Cu)", "starting_structure": "a calculated one from the Alexandria database"}, "ground_state": {"method": "r²SCAN+U", "program": "dft", "energy_above_hull_meV_per_atom": 113}, "notes_on_the_results": {"notes": ["By their coarse meshes of k-points, the list's energies can be several meV off.", "Another structure of this formula, one from our own calculations in space group I4_1/a, lies 93 meV per atom below the crystal.", "Spins are opposed in half of the Cu–Cu pairs at 2.84 Å and in none at 3.19 Å. The spins form (010) layers 2.3 Å apart, two up and two down.", "This is the lowest state found from 17 collinear starts. The list's distances and energies, per Cu, are from rougher runs with fewer k-points, on the structure relaxed from parallel spins. With the two compared states relaxed and with the full k-points, this state lies 11.6 meV per Cu below parallel spins. The list leaves out further states, from +4.6 up.", "The electrons with a U may settle in several states, and this is the lowest that a search found in this cell.", "The crystal comes out as a metal with its U, which suits insulators: a U favours moments, and an order of charges or orbitals that would open a gap can be missed."]}}